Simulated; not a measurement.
{"formula": "HfFe4Pt", "space_group": "F-43m", "property": "relaxed structure and formation energy", "method": {"name": "r²SCAN", "program": "dft", "known_error": "On magnetic metals in our tests, it missed measured formation enthalpies by 0.08 eV per atom and volumes by 2% on average. Its competing phases and elements may have used any of our builds. Put on one zero, their energies agreed within 0.13 meV per atom in nine of ten, but about one magnetic run in fifty ended in another state."}, "notes": ["A learned potential took the relaxation's first steps, and DFT finished it. No distortion of lower symmetry was looked for, except any that an order of spins or orbitals brings, so the crystal may be unstable against one.", "The values with spin–orbit coupling rest on a further run, with no atom moved and the spins started along c. All the others leave it out.", "The hull is built from a list of measured and predicted phases of these elements, in the same method. Most of those were relaxed by a learned potential and then loosely by DFT, which in a few left the potential's cell as it was.", "In our tests the cohesive energies of 22 transition metals missed by 0.4 eV per atom on average, and a compound carries its elements' errors in proportion.", "The states at the Fermi level are averaged over about 0.1 eV.", "The formation energy is relative to hcp Hf, ferromagnetic bcc Fe and fcc Pt.", "Our list of phases has no other structure of this formula, so none was compared.", "r²SCAN puts the magnetic metals Cr, Fe and Co too low in energy beside many of their compounds, so one that has been made can seem unstable, most of all where that element is among its competing phases. In our tests, the formation energies of CoSb, Co₂P, Zr₂Co, HfCo₂, FeGe, FeSi and Cr₃Si lay about 0.1 to 0.2 eV per atom above measured ones, but those of Pt's alloys with Cr or Fe (CrPt₃, FePt, FePt₃ and Fe₃Pt) lay about as far below.", "r²SCAN can give a metal moments that are too large, or that the real one lacks, and can choose the wrong order."], "values": {"formation_energy_eV_per_atom": -0.3, "energy_above_hull_meV_per_atom": 107, "cohesive_energy_eV_per_atom": 5.42, "band_gap_eV": 0.0, "states_at_fermi_level_per_eV_per_atom": 0.93, "unenhanced_sommerfeld_coefficient_mJ_per_K2_per_mol_of_atoms": 2.18, "density_g_per_cm3": 12.13, "volume_Å3_per_atom": 13.62, "magnetic_order": "ferromagnetic", "kind_of_order_is_decided_in_this_method": true, "net_moment_μB_per_formula_unit": 9.66, "formation_energy_with_spin_orbit_eV_per_atom": -0.3, "band_gap_with_spin_orbit_eV": 0.0, "states_at_fermi_level_with_spin_orbit_per_eV_per_atom": 0.9, "dimensions_of_bonding": 3, "is_polar": false, "nearest_neighbours_Å": {"Fe–Fe": 2.43, "Fe–Pt": 2.86, "Hf–Fe": 2.86}, "neighbours": {"Hf": "12 Fe at 2.86 Å and 4 Pt at 2.98 Å", "Fe": "6 Fe (3 at 2.43 and 3 at 2.44 Å), 3 Pt at 2.86 Å and 3 Hf at 2.86 Å [icosahedron]", "Pt": "12 Fe at 2.86 Å and 4 Hf at 2.98 Å"}, "lowest_mixture_of_other_formulas": [{"formula": "Fe", "share_of_atoms": 0.667}, {"formula": "HfPt", "space_group": "Cmcm", "share_of_atoms": 0.333, "formation_energy_eV_per_atom": -1.221, "structure_is_from": "the Materials Project"}], "energy_above_that_mixture_meV_per_atom": 107}, "structure": {"cell": {"a": 6.889}, "sites": [["Hf", "4a", 0, 0, 0], ["Fe", "16e", 0.6249, 0.6249, 0.6249], ["Pt", "4c", 0.25, 0.25, 0.25]], "relaxed_in": "r²SCAN", "before_relaxation": {"source": "a calculated one from the Alexandria database", "space_group": "F-43m", "cell": {"a": 6.869}, "sites": [["Hf", "4a", 0, 0, 0], ["Fe", "16e", 0.6257, 0.6257, 0.6257], ["Pt", "4c", 0.25, 0.25, 0.25]]}}, "run_times": {"relaxation_and_ground_state": ["The learned potential PET-OMat, first guess at the structure, which DFT may not use (6 atoms): 12 s on 4 vCPUs (AMD EPYC).", "r²SCAN single point (6 atoms, 5×5×5 k-mesh, spin-polarised): 11 s on 4 vCPUs (AMD EPYC).", "r²SCAN relaxation (6 atoms, 8×8×8 k-mesh, spin-polarised, 6 steps): 18 s on 4 vCPUs (AMD EPYC).", "r²SCAN relaxation, 2 runs (12 atoms, 256 k-points, spin-polarised): 17 s (5 steps) and 43 s (6 steps) on 16 vCPUs.", "r²SCAN single point, 12 runs: from 5 s (6 atoms, 7×7×7 k-mesh, light settings) to 56 s (12 atoms, 256 k-points, spin-polarised, light settings) on 4 vCPUs, summing to 3.9 min.", "r²SCAN single point (12 atoms, 500 k-points, spin-polarised): 15 s on 16 vCPUs (AMD EPYC).", "r²SCAN single point with band energies (6 atoms, 10×10×10 k-mesh, bands at 108 k-points, spin-polarised): 22 s on 4 vCPUs (AMD EPYC).", "r²SCAN single point with density of states (6 atoms, 6×6×6 k-mesh, 12×12×12 k-mesh for the density of states, spin-polarised): 13 s on 4 vCPUs (AMD EPYC).", "r²SCAN+SOC single point with density of states (6 atoms, 6×6×6 k-mesh, 12×12×12 k-mesh for the density of states): 28 s on 16 vCPUs (AMD EPYC).", "Together these used 48 vCPU-minutes."]}}